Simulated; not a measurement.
{"formula": "Sc8FeSn2", "space_group": "Immm", "property": "Mössbauer parameters", "of": {"nucleus": "119Sn"}, "method": {"name": "r²SCAN", "program": "dft", "known_error": "In our tests its isomer shifts missed 27 measured ones by 0.12 mm/s on average, and its splittings were typically a quarter off, and too large for tin(II)."}, "notes": ["The parameters are for atoms at rest. Velocities are for the γ ray of 23.87 keV. The splitting has the sign of eQVzz, for the excited level's tabulated quadrupole moment Q of −132 mb (Stone, IAEA, INDC(NDS)-0833, 2021).", "The hyperfine field rests on the calculated magnetic order, leaves out its orbital and dipolar parts, and isn't given as a value. At Sb in Pd₂MnSb it was 15% too large (Phys. Rev. C 13, OSTI 7362589).", "The isomer shift is against CaSnO₃ or SnO₂, from the density at the nucleus by a straight line that is fitted to the measured shifts of 27 sites. How well it ranks similar crystals hasn't been tested.", "Spin–orbit coupling is left out, which can move the gradients at and beside Sn. In our tests it moved some heavy elements' by next to nothing, and Bi's in Bi₂Se₃ by over half.", "The gradients are those of the magnetic state, whose order, uneven filling of the orbitals or slight distortion can give a site a gradient or an asymmetry that the structure's symmetry forbids.", "The remaining notes are on the crystal's structure and ground state.", "r²SCAN puts the magnetic metals Cr, Fe and Co too low in energy beside many of their compounds, so one that has been made can seem unstable, most of all where that element is among its competing phases.", "r²SCAN can give a metal moments that are too large, or that the real one lacks, and can choose the wrong order."], "values": {"sites": {"Sn": {"isomer_shift_mm_per_s": 1.56, "quadrupole_splitting_mm_per_s": 0.32, "Vzz_1e21_V_per_m2": -3.75, "asymmetry": 0.31, "Vzz_axis": "along a", "contact_hyperfine_field_T": null}}}, "structure": {"cell": {"a": 5.085, "b": 6.48, "c": 14.668}, "sites": [["Sc", "4g", 0, 0.2446, 0], ["Sc", "4i", 0, 0, 0.1881], ["Sc", "8l", 0, 0.2419, 0.3753], ["Fe", "2b", 0, 0.5, 0.5], ["Sn", "4j", 0.5, 0, 0.3142]], "relaxed_in": "r²SCAN", "starting_structure": "a calculated one from the Alexandria database"}, "ground_state": {"method": "r²SCAN", "program": "dft", "energy_above_hull_meV_per_atom": 65, "magnetic_order": "ferrimagnetic"}, "notes_on_the_results": {"notes": ["At Sn the calculation gives a contact hyperfine field of −26.1 T, counted as positive along the crystal's net spin moment.", "By Löwdin's projections, Sn's valence shell holds 1.41 s and 3.59 p electrons, of which the p orbital along the axis of Vzz holds 1.23 electrons, and the two across it 1.18 each on average. These counts move charge from anions to cations, so they compare only between sites with like neighbours, and to about 0.03 electron. In our tests an imbalance of under 0.2 electron followed the gradient poorly. In a few test crystals an s electron was worth about +3.6 mm/s of shift, and a p electron −0.4."]}, "run_times": {"this_property": ["r²SCAN single point with electric field gradients, 2 runs (11 atoms, spin-polarised): 61 s (432 k-points) and 85 s (960 k-points) on 16 vCPUs (AMD EPYC).", "r²SCAN single point (11 atoms, 480 k-points, spin-polarised): 58 s on 16 vCPUs (AMD EPYC).", "Together these used 54 vCPU-minutes."]}}